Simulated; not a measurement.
{"formula": "NiPd3As8", "space_group": "R-3", "property": "relaxed structure and formation energy", "method": {"name": "r²SCAN", "program": "dft", "known_error": "On compounds other than oxides and halides in our tests, it missed measured formation enthalpies by 0.06 eV per atom and volumes by 1.6% on average. Its competing phases and elements may have used any of our builds. Put on one zero, their energies agreed within 0.13 meV per atom in nine of ten, but about one magnetic run in fifty ended in another state."}, "notes": ["A learned potential took the relaxation's first steps, and DFT finished it. No distortion of lower symmetry was looked for, except any that an order of spins or orbitals brings, so the crystal may be unstable against one.", "The hull is built from a list of measured and predicted phases of these elements, in the same method. Most of those were relaxed by a learned potential and then loosely by DFT, which in a few left the potential's cell as it was.", "In our tests the cohesive energies of 22 transition metals missed by 0.4 eV per atom on average, and a compound carries its elements' errors in proportion.", "The states at the Fermi level are averaged over about 0.1 eV.", "A label such as As1 counts that element's sites, in the structure's order.", "Our list of phases has no other structure of this formula, so none was compared."], "structure": {"cell": {"a": 8.425, "c": 10.34}, "sites": [["Ni", "3a", 0, 0, 0], ["Pd", "9e", 0.5, 0, 0], ["As", "6c", 0, 0, 0.3841], ["As", "18f", 0.0112, 0.2484, 0.8758]], "relaxed_in": "r²SCAN", "before_relaxation": {"source": "a guess, made by putting other elements into another crystal's structure, and relaxing or resizing it with learned potentials", "space_group": "R-3", "cell": {"a": 8.421, "c": 10.352}, "sites": [["Ni", "3a", 0, 0, 0], ["Pd", "9e", 0.5, 0, 0], ["As", "6c", 0, 0, 0.3839], ["As", "18f", 0.0111, 0.2481, 0.8758]]}}, "values": {"formation_energy_eV_per_atom": -0.316, "energy_above_hull_meV_per_atom": 12, "cohesive_energy_eV_per_atom": 3.64, "band_gap_eV": 0.0, "states_at_fermi_level_per_eV_per_atom": 0.17, "unenhanced_sommerfeld_coefficient_mJ_per_K2_per_mol_of_atoms": 0.4, "density_g_per_cm3": 7.66, "volume_Å3_per_atom": 17.66, "magnetic_order": "none", "dimensions_of_bonding": 3, "is_polar": false, "nearest_neighbours_Å": {"As–As": 2.4, "Ni–As": 2.42, "Pd–As": 2.49}, "neighbours": {"Ni": "6 As at 2.42 Å [NiAs₆ octahedron, angles 86 to 94°]", "Pd": "6 As (2 at 2.49 and 4 at 2.52 Å) [PdAs₆ octahedron, angles 85 to 95°]", "As1": "1 As at 2.40 Å and 3 Pd at 2.49 Å", "As2": "1 Ni at 2.42 Å, 1 As at 2.44 Å and 2 Pd at 2.52 Å"}, "lowest_mixture_of_other_formulas": [{"formula": "PdAs2", "space_group": "Pa-3", "share_of_atoms": 0.75, "formation_energy_eV_per_atom": -0.345, "structure_is_from": "the Materials Project"}, {"formula": "NiAs2", "space_group": "Pnnm", "share_of_atoms": 0.25, "formation_energy_eV_per_atom": -0.28, "structure_is_from": "the Materials Project"}], "energy_above_that_mixture_meV_per_atom": 12}, "notes_on_the_results": {"notes": ["Through its 6 As, Ni shares corners with 12 Pd. Through its 6 As, Pd shares corners with 4 Ni and 8 Pd (Pd–As–Pd 114 to 116°).", "The formation energy is relative to ferromagnetic fcc Ni, fcc Pd (ferromagnetic in r²SCAN, unlike the real metal; the moments lower that metal by about 10 meV per Pd atom) and black As (not its usual form).", "The relaxed crystal is itself among the listed phases, one built by analogy with a form of Pd₃AuSb₈.", "No lower state came from starting with parallel or opposed spins."]}, "run_times": {"relaxation_and_ground_state": ["The learned potential PET-OMat, first guess at the structure, which DFT may not use (12 atoms): 8 s on 4 vCPUs (AMD EPYC).", "r²SCAN single point, 4 runs (12 atoms): from 11 s (175 k-points, light settings) to 17 s (6×6×6 k-mesh, light settings) on 4 vCPUs (AMD EPYC), summing to 56 s.", "r²SCAN single point, 6 runs: from 7 s (12 atoms, 175 k-points, spin-polarised, light settings) to 43 s (24 atoms, 108 k-points, spin-polarised, light settings) on 16 vCPUs (AMD EPYC), summing to 1.7 min.", "r²SCAN relaxation (12 atoms, 196 k-points, 5 steps): 13 s on 16 vCPUs (AMD EPYC).", "r²SCAN single point with band energies, 4 runs (12 atoms, 250 k-points): from 8 s (bands at 30 k-points) to 19 s (bands at 587 k-points) on 16 vCPUs (AMD EPYC), summing to 51 s.", "Together these used 48 vCPU-minutes."]}}